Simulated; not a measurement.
{"formula": "CH6GeI3N3", "space_group": "P2_1/c", "property": "relaxed structure and formation energy", "method": {"name": "r²SCAN+rVV10", "program": "dft", "known_error": "On molecular and organic crystals with hydrogen in our tests, none with a Hubbard U, it put 14 formation energies 0.1 eV per atom below their measured enthalpies, and made volumes 5% too small, on average. Its competing phases and elements may have used any of our builds. Put on one zero, their energies agreed within 0.13 meV per atom in nine of ten, but about one magnetic run in fifty ended in another state."}, "notes": ["The values with spin–orbit coupling rest on a further run, with no atom moved. All the others leave it out.", "The hull is built from a list of measured and predicted phases of these elements, in the same method. Most of those were relaxed by a learned potential and then loosely by DFT, which in a few left the potential's cell as it was.", "The formation energy leaves out zero-point energy, which matters with so much hydrogen, and in our tests those of compounds rich in N–H bonds lay 0.06 to 0.19 eV per atom below their measured enthalpies.", "The groups are judged by their atoms' distances, and leave out bonds to metals.", "A label such as N1 counts that element's sites, in the structure's order.", "Our list of phases has no other structure of this formula, so none was compared.", "The gap in r²SCAN+rVV10 is typically 20 to 30% too narrow, by our tests."], "values": {"formation_energy_eV_per_atom": -0.357, "energy_above_hull_meV_per_atom": 30, "cohesive_energy_eV_per_atom": 3.54, "band_gap_eV": 2.82, "gap_is_direct": false, "least_direct_gap_eV": 2.87, "density_g_per_cm3": 3.37, "volume_Å3_per_atom": 18.07, "magnetic_order": "none", "formation_energy_with_spin_orbit_eV_per_atom": -0.352, "band_gap_with_spin_orbit_eV": 2.72, "least_direct_gap_with_spin_orbit_eV": 2.77, "covalent_groups_of_non_metals_per_formula_unit": {"CH6N3": 1}, "dimensions_of_bonding": 1, "is_polar": false, "nearest_neighbours_Å": {"N–H": 1.01, "C–N": 1.33, "Ge–I": 2.81, "H–I": 2.81}, "neighbours": {"Ge": "6 I at 2.81 to 3.34 Å [GeI₆ octahedron, uneven bonds, angles 81 to 94°]", "C": "3 N at 1.33 Å", "N1, N2 and N3": "2 H at 1.01 Å (118° apart) and 1 C at 1.33 Å", "H1, H2, H3, H4, H5 and H6": "1 N at 1.01 Å, facing 1 I at 2.81 to 2.95 Å (N–H···I 142 to 156°)", "I1": "2 H at 2.81 and 2.84 Å (bonded to other atoms) and 2 Ge at 2.98 and 3.11 Å (Ge–I–Ge 74°)", "I2 and I3": "2 Ge (1 at 2.81 to 2.82 and 1 at 3.31 to 3.34 Å) (72 to 73° apart)"}, "shortest_distances_of_other_pairs_Å": {"Ge–Ge": 3.65}, "lowest_mixture_of_other_formulas": [{"formula": "NH4I", "space_group": "P4/nmm", "share_of_atoms": 0.643, "formation_energy_eV_per_atom": -0.499, "structure_is_from": "the Materials Project"}, {"formula": "GeI4", "space_group": "Pa-3", "share_of_atoms": 0.134, "formation_energy_eV_per_atom": -0.298, "structure_is_from": "the Materials Project"}, {"formula": "Ge3N4", "space_group": "P6_3/m", "share_of_atoms": 0.104, "formation_energy_eV_per_atom": -0.226, "structure_is_from": "the Materials Project"}, {"formula": "C", "share_of_atoms": 0.071}, {"formula": "N2", "space_group": "P4_2/mnm", "share_of_atoms": 0.048, "formation_energy_eV_per_atom": -0.047, "structure_is_from": "the Materials Project"}], "energy_above_that_mixture_meV_per_atom": 30}, "measured": ["Measured at an unlisted temperature: a = 9.231 Å, b = 7.340 Å, c = 17.974 Å and β = 120.65° (Stoumpos et al., Journal of the American Chemical Society, 2015; COD 4123714). The relaxed volume is 3.4% smaller. In the measured cell, the relaxed fractional coordinates put every atom but H within 0.18 Å of its measured place, and every H within 0.28 Å. A measured place of H is often rough, above all where it was found with X-rays, which hardly see H and put it too near the atom that it is bonded to.", "Measured: volume 18.71 Å³/atom (293 K, diffraction)."], "structure": {"cell": {"a": 9.112, "b": 7.24, "c": 17.824, "beta": 120.64}, "sites": [["Ge", "4e", 0.0302, 0.0979, 0.2605], ["C", "4e", 0.3233, 0.6911, 0.5811], ["N", "4e", 0.1692, 0.6692, 0.5707], ["N", "4e", 0.3415, 0.7169, 0.0218], ["N", "4e", 0.4586, 0.6188, 0.6503], ["H", "4e", 0.0667, 0.7298, 0.5201], ["H", "4e", 0.1564, 0.6189, 0.6199], ["H", "4e", 0.2373, 0.6801, 0.9648], ["H", "4e", 0.4483, 0.5683, 0.7002], ["H", "4e", 0.4554, 0.7171, 0.025], ["H", "4e", 0.4233, 0.1382, 0.8402], ["I", "4e", 0.1191, 0.158, 0.6549], ["I", "4e", 0.2028, 0.1785, 0.9097], ["I", "4e", 0.3115, 0.638, 0.8109]], "relaxed_in": "r²SCAN+rVV10", "before_relaxation": {"source": "a measured one from the Crystallography Open Database", "space_group": "P2_1/c", "cell": {"a": 9.231, "b": 7.34, "c": 17.974, "beta": 120.65}, "sites": [["Ge", "4e", 0.0385, 0.0888, 0.2604], ["C", "4e", 0.3226, 0.6959, 0.5816], ["N", "4e", 0.1695, 0.6773, 0.57], ["N", "4e", 0.3442, 0.7176, 0.0242], ["N", "4e", 0.4487, 0.6195, 0.6467], ["H", "4e", 0.0849, 0.7283, 0.5264], ["H", "4e", 0.1549, 0.6143, 0.6059], ["H", "4e", 0.26, 0.6664, 0.9805], ["H", "4e", 0.4347, 0.5628, 0.6845], ["H", "4e", 0.4427, 0.7122, 0.0301], ["H", "4e", 0.453, 0.1251, 0.8474], ["I", "4e", 0.1276, 0.1796, 0.6586], ["I", "4e", 0.1993, 0.1979, 0.9086], ["I", "4e", 0.3094, 0.6476, 0.8123]]}}, "notes_on_the_results": {"notes": ["DFT reaches this structure both by itself and after a learned potential has taken the relaxation's first steps. No distortion of lower symmetry was looked for, except any that an order of spins or orbitals brings, so the crystal may be unstable against one.", "Through its 6 I, Ge shares faces with 2 Ge. Through its 3 N, C shares no corner.", "The strongest bonds, judged by their lengths, form chains and separate CH₆N₃ groups, and the shortest contact between those is H–I at 2.81 Å. Between atoms other than H it is N–I at 3.58 Å.", "The formation energy is relative to diamond Ge, graphite, N₂ molecules, H₂ molecules and solid I₂.", "The relaxed crystal is itself among the listed phases, and the Materials Project or the COD lists a sample in its space group.", "No moments survive from a start with parallel spins.", "The band gap is indirect, from a point near k = (0.33, 0, −0.33) to Γ. At their nearest, the two edges' k-points lie 0.23 Å⁻¹ apart. The least direct gap lies at Γ. Here k is in the reciprocal axes of the conventional cell."]}, "run_times": {"relaxation_and_ground_state": ["The learned potential PET-MAD, first guess at the structure, which DFT may not use (56 atoms): 38 s on 4 vCPUs (AMD EPYC).", "r²SCAN+rVV10 single point, 2 runs (56 atoms, 12 k-points, spin-polarised): 24 to 34 s each on 16 vCPUs (AMD EPYC).", "r²SCAN+rVV10 single point (56 atoms, 8 k-points): 32 s on 4 vCPUs (Intel Xeon Platinum 8375C).", "r²SCAN+rVV10 relaxation (56 atoms, 12 k-points, 10 steps): 67 s on 4 vCPUs (AMD EPYC 9R45).", "r²SCAN+rVV10 relaxation, 2 runs (56 atoms): 4 s (48 k-points, 2 steps) and 7 s (8 k-points, 10 steps) on one H100 GPU.", "r²SCAN+rVV10 single point with band energies, 2 runs (56 atoms, 12 k-points): 36 s (bands at 21 k-points) and 44 s (bands at 46 k-points) on 16 vCPUs.", "r²SCAN+rVV10+SOC single point with band energies (56 atoms, 8 k-points, bands at 13 k-points): 52 s on 16 vCPUs (AMD EPYC).", "Together these used 60 vCPU-minutes and 10 s of an H100."]}}